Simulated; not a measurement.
{"formula": "NH4N5", "space_group": "Pcca", "property": "spin–orbit splittings at the band edges", "method": {"name": "r²SCAN with spin–orbit coupling", "program": "dft", "known_error": "In our tests on 11 semiconductors with no atom heavier than tellurium, r²SCAN's split-off energies were typically 5% under the measured ones (in Carrier and Wei, arXiv:cond-mat/0403409), while its gaps are usually too narrow, and its spin splittings have had only one test against measurement (Sakano et al., arXiv:1205.3005)."}, "notes": ["The bands, and so the gap, were made self-consistent with spin–orbit coupling, with no atom moved.", "The crystal has an inversion, which with time reversal keeps every level twofold, so no band's spins are split.", "Coordinates of k are in the reciprocal axes of the conventional cell.", "The remaining notes are on the crystal's structure and ground state.", "In a crystal of molecules, the gap in r²SCAN+rVV10 was typically 35 to 45% narrower than by G₀W₀ in our tests."], "structure": {"cell": {"a": 9.768, "b": 3.587, "c": 10.274}, "sites": [["N", "4c", 0, 0.4468, 0.25], ["N", "4d", 0.25, 0, 0.1275], ["N", "8f", 0.152, 0.1281, 0.5521], ["N", "8f", 0.1892, 0.0786, 0.43], ["H", "8f", 0.0449, 0.3918, 0.6785], ["H", "8f", 0.0742, 0.2857, 0.2951]], "relaxed_in": "r²SCAN+rVV10", "starting_structure": "a measured one from the Crystallography Open Database"}, "values": {"r²SCAN_gap_without_the_coupling_eV": 5.72, "r²SCAN_gap_with_the_coupling_eV": 5.72, "valence_top_at": "zone-boundary point k = (0.5, 0.5, 0)", "conduction_bottom_at": "Γ", "valence_spin_splitting_meV": 0, "valence_spin_splitting_coefficient_α_eV_Å": 0, "conduction_spin_splitting_meV": 0, "conduction_spin_splitting_coefficient_α_eV_Å": 0}, "ground_state": {"method": "r²SCAN+rVV10", "program": "dft", "energy_above_hull_meV_per_atom": 213, "magnetic_order": "none"}, "notes_on_the_results": {"notes": ["Without the coupling, neither edge is a threefold level that lies clear of the other bands, so no split-off energy is given.", "The remaining notes are on the crystal's structure and ground state.", "Its volume ends 7% smaller and its cell's b ends 9% shorter than in the measured structure from which it began. The calculation leaves out thermal and zero-point expansion."]}, "run_times": {"this_property": ["r²SCAN single point (40 atoms, 32 k-points): 13 s on 4 vCPUs (Intel Xeon).", "r²SCAN single point (40 atoms, 108 k-points): 6 s on 16 vCPUs (AMD EPYC).", "r²SCAN single point with band energies, 2 runs (40 atoms, 32 k-points): 6 s (bands at 15 k-points) and 10 s (bands at 67 k-points) on 16 vCPUs (AMD EPYC).", "r²SCAN+SOC single point with band energies (40 atoms, 32 k-points, with a search for the band edges over many further k-points): 15 s on 16 vCPUs (AMD EPYC).", "Together these used 11 vCPU-minutes."]}}